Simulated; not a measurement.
{"formula": "C9H11CdClN6O", "space_group": "P-1", "property": "orbital make-up of the electronic states", "method": {"name": "r²SCAN+rVV10, with Löwdin's projections of the states", "program": "our DFT code", "known_error": "In our tests on 61 crystals, our DFT code and VASP agreed within 0.05 eV on a centre and 1 point on a share nine times in ten, but another choice of orbitals often changes a share by 10 to 60% of itself, and typically moves a centre by 0.1 eV, or by 0.3 for an early metal's d and 0.7 for a metal's p."}, "notes": ["Our DFT code projects the states on free atoms' orbitals, made orthogonal by Löwdin's method, and our own script averages over energy, so counts and shares are approximate.", "A shell's centre is the mean energy of the middle 80% of its filled states, over all its element's atoms, and its marks are the means around their 10% and 90% points. Its count includes its share of the bonds, so a formally empty shell has one too.", "What a shell has below the lowest energy that is counted, as in the 2s bands of N, O and F, is left out, so its count can be short.", "In our tests against measurement (in arXiv:1505.05245 and arXiv:2007.11150), r²SCAN put the d states of Zn and Cd 1.6 to 3.2 eV too high.", "Energies are from the valence-band top, and states are counted down to −12 eV, or −17 for Cd 4d. A shell may have gaps between its marks, so its centre is a mean and needn't be a level. Weight in a distant band can pull a mark far out, and the centre too.", "The shares of the highest filled and the lowest empty state are means over any states that are degenerate with them. Those within 0.3 eV can differ, since a flatter band nearby can outweigh that state.", "The rest of the states lies in shells that aren't named, such as most elements' outer s, or in no orbital, as between the atoms. Most metals' empty p shells aren't projected on, so their neighbours' counts and shares take in part of that weight.", "The remaining notes are on the crystal's structure and ground state.", "The gap in r²SCAN+rVV10 is typically 20 to 30% too narrow, by our tests."], "values": {"filled_shells": {"Cd 4d": {"electrons_per_atom": 10.0, "centre_eV": -6.22, "lower_mark_eV": -7.0, "upper_mark_eV": -4.8}, "C 2p": {"electrons_per_atom": 2.8, "centre_eV": -4.89, "lower_mark_eV": -9.3, "upper_mark_eV": -1.4}, "O 2p": {"electrons_per_atom": 4.7, "centre_eV": -2.94, "lower_mark_eV": -6.9, "upper_mark_eV": -0.2}, "N 2p": {"electrons_per_atom": 3.3, "centre_eV": -4.09, "lower_mark_eV": -9.6, "upper_mark_eV": -0.7}, "H 1s": {"electrons_per_atom": 0.7, "centre_eV": -5.08, "lower_mark_eV": -8.7, "upper_mark_eV": -2.3}, "Cl 3p": {"electrons_per_atom": 5.7, "centre_eV": -0.61, "lower_mark_eV": -2.1, "upper_mark_eV": -0.2}}, "shares_within_0.3_eV_of_the_valence_band_top_percent": {"Cl 3p": 28, "N 2p": 24, "O 2p": 21, "C 2p": 18, "H 1s": 5, "Cd 4d": 2, "the rest": 3}, "shares_within_0.3_eV_of_the_conduction_band_bottom_percent": {"C 2p": 57, "N 2p": 38, "the rest": 4}, "shares_of_the_highest_filled_state_percent": {"N 2p": 36, "O 2p": 21, "C 2p": 19, "Cl 3p": 13, "H 1s": 9, "the rest": 1}, "shares_of_the_lowest_empty_state_percent": {"C 2p": 57, "N 2p": 37, "the rest": 5}}, "structure": {"cell": {"a": 6.915, "b": 9.664, "c": 9.829, "alpha": 78.5, "beta": 85.41, "gamma": 76.49}, "sites": [["Cd", "2i", 0.2348, 0.0188, 0.1459], ["C", "2i", 0.0423, 0.5183, 0.7399], ["C", "2i", 0.1254, 0.3212, 0.9367], ["C", "2i", 0.1263, 0.1441, 0.4455], ["C", "2i", 0.1507, 0.2102, 0.554], ["C", "2i", 0.2926, 0.5198, 0.906], ["C", "2i", 0.3316, 0.2457, 0.5635], ["C", "2i", 0.4002, 0.8948, 0.7434], ["C", "2i", 0.4449, 0.1467, 0.3593], ["C", "2i", 0.4812, 0.2139, 0.4644], ["O", "2i", 0.2088, 0.2606, 0.0474], ["N", "2i", 0.1225, 0.9371, 0.8502], ["N", "2i", 0.1532, 0.4468, 0.8634], ["N", "2i", 0.2133, 0.8793, 0.7442], ["N", "2i", 0.2489, 0.9863, 0.9114], ["N", "2i", 0.2692, 0.1125, 0.3495], ["N", "2i", 0.425, 0.9604, 0.8463], ["H", "2i", -0.0137, 0.1177, 0.4317], ["H", "2i", 0.0192, 0.2754, 0.8921], ["H", "2i", 0.0465, 0.3768, 0.2435], ["H", "2i", 0.0562, 0.5478, 0.2803], ["H", "2i", 0.0286, 0.231, 0.6291], ["H", "2i", 0.1446, 0.5356, 0.6506], ["H", "2i", 0.2184, 0.6307, 0.914], ["H", "2i", 0.3497, 0.4603, 1.0057], ["H", "2i", 0.3608, 0.2941, 0.648], ["H", "2i", 0.3746, 0.762, 0.5303], ["H", "2i", 0.4158, 0.5219, 0.8291], ["Cl", "2i", 0.2952, 0.7502, 0.2266]], "relaxed_in": "r²SCAN+rVV10", "starting_structure": "a measured one from the Crystallography Open Database"}, "ground_state": {"method": "r²SCAN+rVV10", "program": "our DFT code", "energy_above_hull_meV_per_atom": 215, "magnetic_order": "none"}, "notes_on_the_results": {"notes": ["The remaining notes are on the crystal's structure and ground state.", "Its volume ends 6% smaller than in the measured structure from which it began. The calculation leaves out thermal and zero-point expansion."]}, "run_times": {"this_property": ["Our DFT code, r²SCAN+rVV10 single point with density of states (58 atoms, 36 k-points, 324-point k-mesh for the density of states): 2.5 min on 16 vCPUs (AMD EPYC)."]}}